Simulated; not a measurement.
{"formula": "MgTiO3", "space_group": "R3c", "property": "point defect", "of": {"defect": "Al on Ti's site"}, "method": {"name": "HSE06 supercell at one k-point, with the atoms held where r²SCAN left them after a search in PBEsol, and corrected for its size", "program": "VASP 6.6.1, with our DFT code for the band gap and the permittivities, and pydefect 0.10.1 for the correction", "known_error": "Only two deep acceptors' levels were checked, which were 0.06 and 0.13 eV deeper than measured; it binds localised holes less deeply than our study in r²SCAN, by up to 2 eV in the widest gaps."}, "notes": ["Charges from +3 to −1 were calculated, in a supercell of 80 atoms whose images lie 10.1 Å apart. There, at one mean-value k-point, away from Γ, VASP relaxed 14 defect structures with PBEsol, and then, with r²SCAN, the best at each charge that the defect held. A relaxation stops, often at its first step in the second functional, once it is predicted to gain under 4 meV more in the first or 8 meV in the second, and that gain is counted. One that runs out of steps may have up to 50 meV left. The size correction (after Kumagai and Oba) uses a static permittivity of 17 to 24 by axis.", "Only the nearest neighbours are listed, so longer bonds may be left out.", "In such a compound of Ti, HSE06's gap may be too wide as well as too narrow, and the levels' depths err with it.", "The remaining notes are on the crystal's structure and ground state.", "In a wide-gap oxide of Ti, V, Nb, Ta, Mo or W, the gap in r²SCAN is typically 0 to 15% below the measured edge of absorption, by our tests."], "caution": "Some of these results are doubtful; see the notes after them.", "structure": {"cell": {"a": 5.069, "c": 13.74}, "sites": [["Mg", "6a", 0, 0, 0], ["Ti", "6a", 0, 0, 0.2141], ["O", "18b", 0.0426, 0.3465, 0.2735]], "relaxed_in": "r²SCAN", "starting_structure": "a calculated one from the Materials Cloud three-dimensional crystals database, as copied in the data set Massive Atomic Diversity"}, "values": {"host_band_gap_eV": 5.11, "stable_charges": [0, -1], "further_charges_may_be_stable": true, "transition_levels": [{"charges": "0/-1", "above_valence_band_eV": 0.98, "below_conduction_band_eV": 4.13}]}, "ground_state": {"method": "r²SCAN", "program": "our DFT code", "energy_above_hull_meV_per_atom": 21, "magnetic_order": "none"}, "notes_on_the_results": {"notes": ["VASP then ran HSE06 on five of the defect's structures and on the perfect cell, with the atoms held. Those are the states that were stable in r²SCAN or might become so, and the hybrid hasn't tested any other charge. The valence-band top is the perfect cell's highest level, moved by r²SCAN's step from its k-point to the true top, and the gap of 5.1 eV is HSE06's by our DFT code.", "The study in r²SCAN has these doubts. At a charge of +2 the last hole lies on the host, is repelled by the defect, and is bound by less than the valence-band top moves from r²SCAN to HSE06, so that charge isn't counted. At a charge of +1, but for the move of the valence-band top to HSE06's, holes are bound hardly more deeply than in the perfect crystal, if at all, and may lie on the host. So that charge isn't counted. By this method a hole also traps itself in the perfect crystal, by 0.64 eV, so no more than the rest of its depth binds it to the defect. Whether a charge more positive than 0 is stable isn't known, since that turns on an energy that this method can't give. The hybrid ran only on its structures, so a level beside a charge of +1 isn't settled here either.", "A charge of +2 isn't counted, since in r²SCAN the last carrier at +2 lies on the host, and is repelled by the defect.", "As the Fermi level rises through the gap, the defect's charge seems to go from +2 to 0, then −1. (+2/0) isn't settled, and came out 0.86 eV above the valence-band top and 4.25 eV below the conduction-band bottom. It takes more than one electron at once, but there the charge +1 lies 0.07 eV higher, so near that a negative U isn't shown. (0/−1) lies 0.98 eV above the valence-band top and 4.13 eV below the conduction-band bottom.", "Counting from the valence-band top, the study from r²SCAN's energies, in the same gap, has (+2/+1) at 0.62 eV; (+1/0) unsettled at 0.66 eV; (0/−1) at 1.32 eV. That study's energy at a charge of 0 isn't plain r²SCAN's, whose self-interaction tends to spread a carrier. The trapped hole's energy is taken from its orbital, as calculated in the same structure without that carrier. Not all of that study's levels are settled.", "At a charge of −1, it has 6 O at 1.87 to 2.07 Å, where Ti had 6 O at 1.85 to 2.14 Å. At a charge of 0, with one unpaired electron and 76% of the atoms' spin on one O, it has 6 O at 1.85 to 2.09 Å, where Ti had 6 O at 1.85 to 2.14 Å. At a charge of +2, with one unpaired electron and 45% of the atoms' spin on one O, it has 6 O at 1.78 to 2.15 Å, where Ti had 6 O at 1.85 to 2.14 Å, and lies 0.5 Å off the site, and one O atom has moved 1.2 Å off its site.", "At a charge of +2, HSE06 leaves a force of 2.0 eV/Å, net of any in the perfect cell, on an atom, so that state might gain up to some tenths of an eV by relaxing. With self-interaction taken out, the study in r²SCAN traps a hole 1.32 eV from the valence-band top, at a charge of 0. Methods can differ by half an eV or more on such a carrier, even on one structure.", "The remaining notes are on the crystal's structure and ground state.", "The crystal lies 21 meV per atom above another structure of this formula, a measured one (COD 9003758) in space group R-3."]}, "run_times": {"this_property": ["Our DFT code, r²SCAN single point (10 atoms, 108 k-points): 6 s on 4 vCPUs (AMD EPYC).", "Our DFT code, HSE06 single point with band energies (10 atoms, 4×4×4 k-mesh, bands at 4 k-points): 18 s on 16 vCPUs (AMD EPYC).", "Our DFT code, r²SCAN single point with band energies (10 atoms, 6×6×6 k-mesh, bands at 4 k-points): 10 s on 4 vCPUs (AMD EPYC).", "Our DFT code, r²SCAN DFPT Γ-point phonons, permittivity and Born charges with their ground state (10 atoms, 108 k-points, further k-points of its own for the field's response): 14 s on 16 vCPUs (AMD EPYC).", "pydefect, finite-size charge corrections, 25 runs: 2 to 4 s each on 4 vCPUs (AMD EPYC), summing to 68 s.", "Its runs, timed or not, include those on the perfect crystal, and the semilocal search for the defect's structures."]}}